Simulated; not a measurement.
{"formula": "C10H14B2Cl4MnN2O4", "space_group": "P-1", "property": "lattice thermal conductivity", "of": {"temperature_K": 300}, "method": {"name": "the phonons' Boltzmann equation with three-phonon, four-phonon and isotope scattering but none by spins, and wave-like tunnelling between branches, on forces from r²SCAN+rVV10", "program": "The DFT code, phono3py 4.13 and FourPhonon 1.3, with our own scripts for the force constants", "known_error": "In our tests near 300 K, some in PBEsol, crystals that were too anharmonic for this method or had imaginary modes came out at 0.3 to 4 times the measured value."}, "notes": ["An element's sites are numbered in the order in which the structure lists them.", "Wavevectors q are in the reciprocal axes of the conventional cell.", "The remaining notes are on the crystal's structure and ground state.", "Without a U, the gap in r²SCAN+rVV10 of a compound with moments on an open d shell can be several times too narrow.", "r²SCAN+rVV10 can choose the wrong magnetic order, or give one to a crystal that really has none."], "caution": "Some of these results are doubtful; see the notes after them.", "structure": {"cell": {"a": 3.678, "b": 7.844, "c": 13.992, "alpha": 84.79, "beta": 81.95, "gamma": 79.9}, "sites": [["N", "2i", 0.4796, 0.3816, 0.7826], ["H", "2i", 0.0509, 0.0438, 0.309], ["H", "2i", 0.1118, 0.1102, 0.5451], ["H", "2i", 0.3057, 0.5137, 0.4508], ["H", "2i", 0.325, 0.2258, 0.2009], ["H", "2i", 0.4069, 0.2774, 0.827], ["H", "2i", 0.5075, 0.7559, 0.3369], ["H", "2i", 0.4759, 0.5213, 0.9006], ["Mn", "1a", 0, 0, 0], ["B", "2i", 0.1855, 0.1925, 0.4078], ["C", "2i", 0.303, 0.3469, 0.3361], ["C", "2i", 0.356, 0.499, 0.3738], ["C", "2i", 0.3605, 0.3386, 0.2357], ["C", "2i", 0.4639, 0.6345, 0.3131], ["C", "2i", 0.4725, 0.4767, 0.1774], ["O", "2i", 0.0682, 0.0524, 0.3782], ["O", "2i", 0.2005, 0.2055, 0.5029], ["Cl", "2i", 0.0913, 0.0398, 0.8148], ["Cl", "2i", 0.397, 0.2248, 0.0029]], "relaxed_in": "r²SCAN+rVV10", "starting_structure": "a measured one from the Crystallography Open Database"}, "values": {"conductivity_W_per_m_K": null}, "ground_state": {"method": "r²SCAN+rVV10", "program": "dft", "energy_above_hull_meV_per_atom": 183, "magnetic_order": "antiferromagnetic"}, "notes_on_the_results": {"notes": ["The conductivity isn't settled, since the calculation gives its phonons a mean width of 11.9% of their frequencies, which is too wide for the method, whose limit is 8%. That width may be the method's error, since the crystal has stiff bonds, with phonons up to 3456 cm⁻¹, and where such bonds swing, as in a molecular ion, this method can overstate four-phonon scattering. Without four-phonon scattering, whose calculated rates are unsure once they are so high, the mean width would be 2.7%. The fitted force constants give no imaginary phonon.", "Much of the heat would pass by tunnelling between modes, which this method overestimates in a crystal of weakly bound layers, chains or molecules. The solution itself came to 1.10 W/(m K), as a mean over directions. That and the figures below may be far off, and count as no values. In our tests, crystals that were too anharmonic mostly came out at 0.4 to 0.9 times their measured conductivities, but CuI at 4 times. The force constants were fitted to the forces in 36 randomly displaced supercells, with Born charges found by perturbation theory with PBEsol+U, on the crystal as relaxed in that, with a U of 3.9 eV on Mn.", "By direction, the solution came to 0.68 W/(m K) along a, 1.43 along b and 1.31 along c, and its principal values are 0.43, 1.29 and 1.58. The lowest lies 19° from the normal to b and c. The lowest isn't settled, since much of it is tunnelling between modes, which this method overestimates across weakly bound layers or chains. The middle principal value, 1.29, may be too high, since 77% of it is tunnelling between modes, which this method overestimates across weakly bound chains or molecules.", "The forces are those of the antiferromagnetic state that was calculated, at 0 K. Its spins then have less symmetry than the crystal, so the fit averages the force constants over their domains, and misses the harmonic forces by 0.6%. Heat that the spins carry is left out, and so is their scattering of phonons. That scattering would lower the lattice's part, above all where the spins are disordered. In our test at 300 K, MnF₂, MnO and MnTe, and NiO and Fe₂O₃ with a U, came out at 0.7 to 1.4 times their measured conductivities, but Cr₂O₃ at 3.4 times.", "The heat capacity is 1.70 MJ/(m³ K). In displacements as large as classical thermal motion's, the cubic forces are 13% of the harmonic ones. The strongest bonds set that figure, which says little of a loosely held atom. Over all the modes, most of which carry little heat, the phonons' widths are on average 11.9% of their frequencies, and would be 2.7% without four-phonon scattering. Four-phonon collisions make 46% of the scattering of those that carry the heat.", "Half of the heat is carried by phonons below 51 cm⁻¹, and nine tenths below 149, in a spectrum that reaches 3456 and whose widest gap runs from 1664 to 3181. Half is carried by free paths of over 3.0 nm, in modes that hold 1.9% of the heat capacity. Half is carried by phonons that are faster than 2.1 km/s, and half by those that live longer than 1.4 ps. These medians follow whichever modes still carry the heat, so more scattering can raise them.", "By frequency, in steps of 20 cm⁻¹ from zero, the shares of the heat are 7, 20, 34, 11, 9, 3, 4, 3, 3 and 1%, with 4% above 200. By branch, counted from the lowest at each wavevector, the first 6 carry 23, 19, 8, 5, 13 and 3%, and the other 105 together 28%.", "These are the 8 modes with the largest shares of the heat on this mesh of 135 wavevectors, each with its number of equivalent wavevectors, its frequency, speed and lifetime, and their joint share: branch 5 at q = (0, 1/5, 0), ×2, 51 cm⁻¹, 5.5 km/s, 2.7 ps, 5.7%; branch 2 at q = (1/9, 1/5, 1/9), ×2, 40 cm⁻¹, 3.6 km/s, 3.3 ps, 3.1%; branch 5 at q = (1/9, 1/5, 1/9), ×2, 55 cm⁻¹, 4.9 km/s, 1.6 ps, 2.8%; branch 1 at q = (1/9, 1/5, 4/9), ×2, 28 cm⁻¹, 3.4 km/s, 2.9 ps, 2.0%; branch 2 at q = (1/9, 0, 1/9), ×2, 19 cm⁻¹, 3.0 km/s, 2.5 ps, 1.9%; branch 5 at q = (0, 0, 1/3), ×2, 44 cm⁻¹, 4.6 km/s, 1.3 ps, 1.8%; branch 1 at q = (1/9, 0, 1/9), ×2, 16 cm⁻¹, 2.1 km/s, 4.3 ps, 1.7%; branch 1 at q = (0, 1/5, 0), ×2, 14 cm⁻¹, 1.7 km/s, 7.8 ps, 1.6%. The modes nearest Γ also stand for the longer waves that the mesh misses, so their shares, and those of the lowest frequencies, depend on the mesh. The four-phonon rates are sampled at random, so the lifetime and share of a mode that is scattered mostly that way can be far off.", "It would be 54% higher without four-phonon scattering, the same with one isotope of each element, and the same by relaxation times, which treat every collision as resisting the flow. Tunnelling between modes gives 64% of it, or 0.71 W/(m K), which is left out of the shares of the heat above. Our own correction for the longest sound waves, which phono3py's mesh samples poorly, gives 5% of the conductivity. In grains of 100 nm, whose walls scatter every phonon, it is 1.08 W/(m K), or 98% as much. That includes 0.71 W/(m K) of tunnelling, which was calculated again with the walls' scattering added to the modes' widths. Of the heat in those grains, tunnelling aside, half is carried below 51 cm⁻¹ and nine tenths below 152, and the lowest three branches carry 49%. Tunnelling isn't calculated again for the mean values without four-phonon scattering and with one isotope of each element, but is held at 0.71 W/(m K).", "By the fitted force constants, the lowest optical mode at Γ is 27 cm⁻¹, with 30% of its kinetic energy on O (20% on O2 and 10% on O1), 26% on C (11% on C2) and 17% on Cl (12% on Cl2); and the lowest mode of the waves that double the cell, at q = (0, 0, 1/2), is 10 cm⁻¹, with 45% of its kinetic energy on Cl (24% on Cl2 and 22% on Cl1), 22% on C (10% on C5) and 18% on Mn. Under 40 cm⁻¹ the fit can be off by tens of cm⁻¹, and can hide a weak instability. A mode can be low because its atoms are heavy, so these shares needn't show which atom is held most loosely.", "At 300 K its phonons are strongly damped. Heat then also shifts their frequencies, which is left out, and can change the value by a third or more. The widths and the four-phonon share may be too high, and the conductivity too low, since the crystal has stiff bonds, with phonons up to 3456 cm⁻¹, and where such bonds swing, as in a molecular ion, this method can overstate four-phonon scattering. Hydrogen's zero-point motion is large, and its effect on the force constants is left out. In our test, r²SCAN gave LiH 1.5 times its measured conductivity, and NaH 3 times a pressed pellet's.", "In its harmonic spectrum, by frozen waves, a mode at Γ or on the zone's boundary is too soft, beside the calculation's noise, to be sure of its frequency or that it's real."]}, "run_times": {"this_property": ["Drawing of randomly displaced supercells: 68 s on 4 vCPUs (Intel Xeon).", "r²SCAN+rVV10 single point, 38 runs (spin-polarised): from 1.7 min (592 atoms, 1 k-point) to 10 min (740 atoms, 2 k-points) on 16 vCPUs, summing to 2.3 h.", "r²SCAN+rVV10 single point, 2 runs (740 atoms, 4 k-points, spin-polarised): 4.9 to 5.5 min each on 32 vCPUs (Intel Xeon).", "PBEsol+U single point (148 atoms, 8 k-points, spin-polarised): 30 s on 16 vCPUs (AMD EPYC).", "PBEsol+U relaxation, 3 runs (148 atoms, spin-polarised): from 49 s (8 k-points, 2 steps) to 4.1 min (8 k-points, 17 steps) on 16 vCPUs (Intel Xeon), summing to 7.5 min.", "PBEsol+U single point with band energies, 2 runs (148 atoms, 32 k-points, spin-polarised): 4.3 min (bands at 60 k-points) and 5.9 min (bands at 45 k-points) on 16 vCPUs (Intel Xeon).", "PBEsol+U DFPT permittivity and Born charges with their ground state (148 atoms, 12 k-points, further k-points of its own for the field's response, spin-polarised): 5.1 min on 16 vCPUs (Intel Xeon).", "phono3py and FourPhonon, phonon Boltzmann transport with three-phonon scattering and randomly sampled four-phonon processes, after a fit of force constants to given forces (37 atoms, 135 three-phonon q-points): 46 min on 32 vCPUs (Intel Xeon).", "Together these used 73 vCPU-hours."]}}